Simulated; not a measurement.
{"formula": "ZrCoAl5", "space_group": "P4/mmm", "property": "orbital make-up of the electronic states", "method": {"name": "r²SCAN, with Löwdin's projections of the states", "program": "our DFT code", "known_error": "In our tests on 61 crystals, our DFT code and VASP agreed within 0.05 eV on a centre and 1 point on a share nine times in ten, but another choice of orbitals often changes a share by 10 to 60% of itself, and typically moves a centre by 0.1 eV, or by 0.3 for an early metal's d and 0.7 for a metal's p."}, "notes": ["Our DFT code projects the states on free atoms' orbitals, made orthogonal by Löwdin's method, and our own script averages over energy, so counts and shares are approximate.", "A shell's centre is the mean energy of the middle 80% of its filled states, over all its element's atoms, and its marks are the means around their 10% and 90% points. Its count includes its share of the bonds, so a formally empty shell has one too.", "Energies are from the Fermi level, and states are counted down to −12 eV, or −17 for Zr 4d and Al 3p. A shell may have gaps between its marks, so its centre is a mean and needn't be a level. Weight in a distant band can pull a mark far out, and the centre too.", "Densities of states are of both spins, and are converged to about 5%, except beside narrow peaks and in dips. Those at the Fermi level are averaged over about 0.1 eV, so beside a steep edge they take in its tail.", "The rest of the states lies in shells that aren't named, such as most elements' outer s, or in no orbital, as between the atoms. Most metals' empty p shells aren't projected on, so their neighbours' counts and shares take in part of that weight."], "values": {"filled_shells": {"Zr 4d": {"electrons_per_atom": 3.5, "centre_eV": -2.76, "lower_mark_eV": -5.9, "upper_mark_eV": -0.7}, "Co 3d": {"electrons_per_atom": 8.1, "centre_eV": -2.11, "lower_mark_eV": -3.5, "upper_mark_eV": -1.0}, "Al 3p": {"electrons_per_atom": 2.1, "centre_eV": -3.9, "lower_mark_eV": -7.8, "upper_mark_eV": -1.2}}, "states_at_the_fermi_level_per_eV_per_atom": 0.29, "mean_states_per_eV_per_atom_in_ranges_from_the_fermi_level": {"−1.5 to 0 eV": 0.39, "−0.3 to 0 eV": 0.29, "0 to 0.3 eV": 0.33, "0 to 1.5 eV": 0.41}, "shares_at_the_fermi_level_percent": {"Al 3p": 38, "Zr 4d": 29, "Co 3d": 23, "the rest": 10}, "states_at_the_fermi_level_per_eV_per_atom_of_its_element": {"Zr 4d": 0.57, "Co 3d": 0.46, "Al 3p": 0.15}}, "structure": {"cell": {"a": 4.091, "c": 6.668}, "sites": [["Zr", "1a", 0, 0, 0], ["Co", "1b", 0, 0, 0.5], ["Al", "1c", 0.5, 0.5, 0], ["Al", "4i", 0, 0.5, 0.3066]], "relaxed_in": "r²SCAN", "starting_structure": "a calculated one from the Open Quantum Materials Database"}, "ground_state": {"method": "r²SCAN", "program": "our DFT code", "energy_above_hull_meV_per_atom": 0, "magnetic_order": "none"}, "notes_on_the_results": {"notes": ["Within 1.5 eV of the Fermi level the density of states, per eV and atom and averaged over about 0.1 eV, is highest (0.70) at the lower end of that range. Within 1.5 eV of the Fermi level it is lowest (0.27) at −0.30 eV."]}, "run_times": {"this_property": ["Our DFT code, r²SCAN single point with density of states (7 atoms, 486 k-points, 2,560-point k-mesh for the density of states): 26 s on 4 vCPUs (AMD EPYC)."]}}